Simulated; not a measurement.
{"subject": "Diffusion of one Ru adatom at an A step (with a square microfacet), with Ta in every third site of its edge, of Ru(0001)", "series": ["Ru adatoms at an A step (with a square microfacet) of Ru(0001), with a solute in its edge, in which the solute changes"], "substrate": "The cell has Ru₁₀₇Ta and one adatom, in 8.07 × 19.12 Å at 90°, and is 24.5 Å high. It was cut from the hcp crystal (a = 2.691 Å in PBEsol, and r²SCAN+rVV10's c/a of 1.577), with close-packed rows along x, and its lowest 54 atoms are held. The slab is the vicinal (1 0 -1 8) face, whose straight steps have no kinks and lie only four or five rows apart. The added element's arrangement is a chosen model, and wasn't compared with others, such as mixed, clustered or misfitted ones. The clean slab was relaxed in each semilocal method, also from one random shake, which found nothing lower by over 0.02 eV. No other reconstruction was tried, whatever the real face does.", "method": {"PBEsol": "Plane-wave PAW in the DFT code, with a cutoff of 420 eV (the middle of a smooth one), 4 × 2 k-points shifted off Γ, Gaussian smearing of 0.15 eV extrapolated to zero, and a dipole correction. Spin is collinear, with a free moment. Each site and saddle is converged to 0.03 eV/Å on DFT's own forces, and each saddle's DFT curvature along its path is negative or nearly zero, unless a doubt says otherwise. Forces had an SCF tolerance of 1e-6 eV an atom, which is looser than the default. Each energy had the default, and the program's search for lower electronic states. In a magnetic slab that search keeps the order of the slab's moments.", "r²SCAN+rVV10": "Converged in the same way at its own lattice constant (+0.2%), with a cutoff of 450 eV. Its points began at PBEsol's, and it had no search of its own for other sites or paths.", "RPBE": "Converged in the same way at its own lattice constant (+1.6%), with a cutoff of 420 eV. Its points began at PBEsol's, and it had no search of its own for other sites or paths.", "search": "The learned potential PET-MAD-S v1.6.0 and then PET-OMAD-S v1.0.0, corrected to this case's 60 PBEsol points, proposed the structures. From 30 unlike places it found 13 sites and traced 12 paths between sites, and 6 exchanges with one surface atom, of which DFT followed the lowest if it came within about 0.6 eV of the hops. Every energy here is DFT's, but which sites a saddle joins, and the stability of each point in other directions, rest on that corrected potential.", "left_out": "The energies have no zero-point or thermal part, and no spin–orbit coupling. The cell is neutral, and the surface has no defects but those named."}, "known_errors": ["Against 5 measured barriers along steps, r²SCAN+rVV10's median error is 35% (0.27 eV), and against 10 measured Ehrlich–Schwoebel barriers it is 0.15 eV (120% of their mean size), with 0.68 eV the worst. PBEsol's are 39% and 136%, and RPBE's 30% and 98%. Always guessing the median measured value would err by 18% and 0.05 eV (44%), so both miss our marks. It was noticed afterwards that one measured descent probably counts from a trap at the step's brink. Counted so, r²SCAN+rVV10's median error falls to 0.10 eV (85%), which still misses. Real steps have kinks, at which descent can be easier. On flat faces, mostly of metals, r²SCAN+rVV10's barriers have a median error of 26% against 87 measurements, which misses our mark of 20%.", "Against 26 measured adsorption energies of metal atoms, nearly all on metals, r²SCAN+rVV10's median error is 26% (0.53 eV; always guessing the measured median gives 15%), and it binds too strongly in 21. That misses our mark of 10%.", "A harder search from other starts, begun on another potential, was made for 7 random cases of this sort (1 slower one had not ended, and may do worse). It changed none of 27 barriers by over 0.03 eV, and 1 more had a value in only one of the searches. Rearranged structures are only met by chance, and it met one over 0.1 eV below the usual search's lowest in none of those cases.", "In 4 random cases at steps, one more layer with a finer k-mesh and more vacuum changed barriers by a mean of 0.02 eV (4% of their mean size) and at most 0.05 eV, and adsorption energies by a mean of 0.01 eV (1% or less of their mean size) and at most 0.01 eV. It changed one case's Ehrlich–Schwoebel barriers by more, from +0.09 to -0.06 eV by a hop, and from -0.07 to -0.16 by exchange. Wider terraces weren't tried. "], "meanings": "An adsorption energy is from the clean slab and the free atom, and is negative where the atom binds. The terrace's hop runs along the step, between the first and second rows behind the edge's own. A barrier for descending counts from the lowest site at the brink, or from the terrace's if the brink has none. An Ehrlich–Schwoebel barrier is the descent's saddle less that of the terrace's hop. In an exchange the adatom takes the place of an atom of the edge, and pushes it out to the step's foot. Exchange on the terrace and along the foot isn't covered, though on some (100) faces it is the terrace's easier move.", "doubts": ["Some of these results are doubtful; see the notes after them."], "energies_eV": {"barrier for hopping on the terrace": {"r²SCAN+rVV10": 0.496}, "barrier for hopping along the step's foot": {"PBEsol": 1.236, "r²SCAN+rVV10": 1.03, "RPBE": 1.065}, "barrier for descending by a hop": {"PBEsol": 1.178, "r²SCAN+rVV10": 1.029, "RPBE": 0.948}, "barrier for descending by exchange": {"PBEsol": 0.54, "r²SCAN+rVV10": 0.432, "RPBE": 0.559}, "energy at the step's foot, from the terrace": {"PBEsol": -1.299, "r²SCAN+rVV10": -1.267, "RPBE": -1.053}, "adsorption energy at the step's foot": {"PBEsol": -7.454, "r²SCAN+rVV10": -6.417, "RPBE": -5.755}}, "agreement_between_methods": ["The barrier for hopping along the step's foot spans 0.206 eV among these 3 methods, or 19% of their mean size.", "The adsorption energy at the step's foot spans 1.699 eV among these 3 methods, or 26% of their mean size.", "Of descent by a hop and descent by exchange, descent by exchange is lower in PBEsol, r²SCAN+rVV10 and RPBE.", "They agree on the sign of each energy that more than one of them gives."], "rates_per_second": {"about": "At 25, 100, 250 and 400 °C, for crossing one copy of that saddle from the site that its barrier counts from, by transition-state theory with no tunnelling or recrossing. Every method takes PBEsol's prefactors, which treat the adatom alone, on a held slab, as a quantum harmonic oscillator. The prefactors haven't been checked against measurements, and an error of 0.1 eV in a barrier changes a rate 49-fold at 25 °C and 5.6-fold at 400 °C.", "hopping on the terrace": {"prefactor": "6.4e12, 6.3e12, 6.3e12, 6.2e12 (assumed to be that for hopping along the step's foot, so these rates may be tenfold off or more)", "PBEsol": "3.7e0, 1.1e3, 6.6e5, 2.4e7", "r²SCAN+rVV10": "2.6e4, 1.3e6, 1.0e8, 1.2e9", "RPBE": "6.3e1, 1.0e4, 3.4e6, 8.3e7", "fastest_over_slowest": "7.1e3, 1.2e3, 1.6e2, 51"}, "hopping along the step's foot": {"prefactor": "6.4e12, 6.3e12, 6.3e12, 6.2e12 (from vibrations of 3.9, 4.0 and 6.1 THz at the site, and 2.7 and 5.6 THz across the saddle)", "PBEsol": "8.2e-9, 1.3e-4, 7.8e0, 3.5e3", "r²SCAN+rVV10": "2.5e-5, 7.8e-2, 7.5e2, 1.2e5", "RPBE": "6.4e-6, 2.6e-2, 3.4e2, 6.6e4", "fastest_over_slowest": "3.0e3, 6.1e2, 96, 35"}, "descending by a hop": {"prefactor": "3.7e12, 3.6e12, 3.6e12, 3.6e12 (from vibrations of 3.3, 3.5 and 6.8 THz at the site, and 3.4 and 6.3 THz across the saddle)", "PBEsol": "4.5e-8, 4.5e-4, 1.6e1, 5.5e3", "r²SCAN+rVV10": "1.5e-5, 4.6e-2, 4.4e2, 7.1e4", "RPBE": "3.5e-4, 5.7e-1, 2.7e3, 2.9e5", "fastest_over_slowest": "7.7e3, 1.3e3, 1.6e2, 53"}, "descending by exchange": {"prefactor": "6.4e12, 6.3e12, 6.3e12, 6.2e12 (assumed to be that for hopping along the step's foot, so these rates may be tenfold off or more)", "PBEsol": "4.8e3, 3.2e5, 3.9e7, 5.7e8", "r²SCAN+rVV10": "3.2e5, 9.3e6, 4.3e8, 3.6e9", "RPBE": "2.3e3, 1.8e5, 2.6e7, 4.1e8", "fastest_over_slowest": "1.4e2, 52, 17, 8.9"}}, "sites_and_saddles_in_PBEsol": {"terrace site": {"nearest_neighbours_A": "1 Ru at 2.35, 2 Ru at 2.37", "distance_beyond_the_edge's_row_A": -2.94, "height_over_the_edge's_row_A": 1.7, "most_displaced_atom_of_the_slab": "Ru, by 0.17 Å", "adatom's_Bader_charge_e": -0.06, "adatom's_Hirshfeld_moment_muB": 0.0, "change_in_the_work_function_eV": -0.26, "atoms_around_the_adatom_A": "Ru 0.00 0.00 0.00; Ru -1.43 1.17 -1.45; Ru 0.05 -1.29 -1.99; Ru 1.49 1.15 -1.45; Ru 0.01 3.31 -1.00; Ru -2.66 -1.18 -2.02; Ru 2.76 -1.20 -2.01; Ru 0.04 0.80 -3.70"}, "saddle on the terrace": {"nearest_neighbours_A": "1 Ru at 2.30, 1 Ru at 2.32, 1 Ru at 2.64", "distance_beyond_the_edge's_row_A": -3.5, "height_over_the_edge's_row_A": 1.75, "most_displaced_atom_of_the_slab": "Ru, by 0.24 Å", "adatom's_Bader_charge_e": -0.06, "adatom's_Hirshfeld_moment_muB": 0.0, "change_in_the_work_function_eV": -0.24, "adatom's_rough_share_of_the_motion_along_the_path": 0.87, "atoms_around_the_adatom_A": "Ru 0.00 0.00 0.00; Ru -1.00 -0.77 -1.92; Ru 0.53 1.80 -1.36; Ru 1.76 -0.67 -1.85; Ru -2.29 1.65 -1.41; Ru 3.13 1.64 -1.43; Ru 0.39 -2.91 -2.45; Ru -0.92 1.35 -3.61; Ru -0.96 3.87 -0.95"}, "site at the brink": {"energy_over_the_terrace_site_eV": -0.098, "nearest_neighbours_A": "1 Ru at 2.34, 1 Ru at 2.40, 1 Ta at 2.43", "distance_beyond_the_edge's_row_A": -0.62, "height_over_the_edge's_row_A": 1.7, "most_displaced_atom_of_the_slab": "Ru, by 0.18 Å", "adatom's_Bader_charge_e": -0.33, "adatom's_Hirshfeld_moment_muB": 0.0, "change_in_the_work_function_eV": -0.14, "atoms_around_the_adatom_A": "Ru 0.00 0.00 0.00; Ru 1.38 1.14 -1.52; Ru -0.10 -1.30 -2.01; Ta -1.53 1.21 -1.45; Ru 2.60 -1.16 -2.03; Ru -2.80 -1.17 -2.02; Ru -0.10 0.82 -3.65"}, "saddle of the descent by a hop": {"energy_over_the_terrace_site_eV": 1.08, "nearest_neighbours_A": "1 Ru at 2.26, 1 Ta at 2.36", "distance_beyond_the_edge's_row_A": 1.01, "height_over_the_edge's_row_A": 1.61, "most_displaced_atom_of_the_slab": "Ta, by 0.12 Å", "adatom's_Bader_charge_e": -0.27, "adatom's_Hirshfeld_moment_muB": 0.54, "cell's_moment_muB": 0.56, "change_in_the_work_function_eV": -0.15, "adatom's_rough_share_of_the_motion_along_the_path": 0.93, "atoms_around_the_adatom_A": "Ru 0.00 0.00 0.00; Ru 1.25 -0.60 -1.78; Ta -1.56 -0.45 -1.72; Ru -0.14 -2.80 -2.28; Ru 1.21 1.50 -3.41; Ru -0.14 -0.79 -3.93; Ru -1.48 1.55 -3.42"}, "saddle of the descent by exchange": {"energy_over_the_terrace_site_eV": 0.442, "nearest_neighbours_A": "1 Ru at 2.29, 1 Ru at 2.41, 1 Ta at 2.56, 1 Ru at 2.67", "distance_beyond_the_edge's_row_A": -0.42, "height_over_the_edge's_row_A": 1.0, "most_displaced_atom_of_the_slab": "Ru, by 1.51 Å, with its neighbours 1 Ru at 2.29, 1 Ru at 2.35, 1 Ru at 2.41 Å", "adatom's_Bader_charge_e": -0.27, "adatom's_Hirshfeld_moment_muB": 0.35, "cell's_moment_muB": 0.45, "change_in_the_work_function_eV": -0.04, "adatom's_rough_share_of_the_motion_along_the_path": 0.53, "atoms_around_the_adatom_A": "Ru 0.00 0.00 0.00; Ru 1.12 1.91 -0.61; Ru -1.02 -1.68 -1.40; Ta -2.25 0.85 -0.87; Ru 1.70 -1.54 -1.37; Ru -0.96 0.44 -3.00; Ru 3.11 0.58 -0.85; Ru 1.68 0.49 -2.96; Ru 0.30 2.81 -2.61; Ru 0.33 -1.82 -3.56"}, "site at the step's foot": {"energy_over_the_terrace_site_eV": -1.299, "nearest_neighbours_A": "2 Ru at 2.46, 2 Ru at 2.55, 1 Ru at 2.64", "distance_beyond_the_edge's_row_A": 2.27, "height_over_the_edge's_row_A": -0.08, "most_displaced_atom_of_the_slab": "Ru, by 0.08 Å", "adatom's_Bader_charge_e": -0.05, "adatom's_Hirshfeld_moment_muB": 0.0, "change_in_the_work_function_eV": -0.05, "atoms_around_the_adatom_A": "Ru 0.00 0.00 0.00; Ru -1.41 -0.13 -2.01; Ru 1.41 -0.13 -2.01; Ru 1.30 -2.16 -0.41; Ru -1.30 -2.16 -0.41; Ru 0.00 2.13 -1.55; Ru 0.00 -2.41 -2.57; Ru -2.70 2.15 -1.59; Ru 2.70 2.15 -1.59; Ru 0.00 1.10 -3.95"}, "saddle along the step's foot": {"energy_over_the_terrace_site_eV": -0.063, "nearest_neighbours_A": "1 Ru at 2.32, 1 Ru at 2.42", "distance_beyond_the_edge's_row_A": 2.55, "height_over_the_edge's_row_A": -0.01, "most_displaced_atom_of_the_slab": "Ru, by 0.14 Å", "adatom's_Bader_charge_e": -0.05, "adatom's_Hirshfeld_moment_muB": 0.68, "cell's_moment_muB": 0.72, "change_in_the_work_function_eV": -0.05, "adatom's_rough_share_of_the_motion_along_the_path": 0.95, "atoms_around_the_adatom_A": "Ru 0.00 0.00 0.00; Ru 0.05 -0.36 -2.29; Ru 0.03 -2.35 -0.58; Ru -1.27 1.85 -1.69; Ru 1.37 1.86 -1.69; Ru -2.64 -0.35 -2.17; Ru 2.73 -0.30 -2.17; Ta 2.74 -2.27 -0.55; Ru -2.62 -2.47 -0.54; Ru -1.30 -2.65 -2.71; Ru 1.41 -2.66 -2.71"}}, "clean_surface": {"work_function_eV": {"PBEsol": 4.75, "r²SCAN+rVV10": 4.73, "RPBE": 4.46}, "largest_Hirshfeld_moment_of_an_atom_muB": {"PBEsol": 0.0, "r²SCAN+rVV10": 1.01, "RPBE": 0.0}}, "free_atom": {"moment_muB": {"PBEsol": 4.0, "r²SCAN+rVV10": 4.0, "RPBE": 4.0}}, "notes_on_the_results": {"doubts": ["For the saddle of the descent by exchange, the program warned in r²SCAN+rVV10 that it couldn't confirm the electronic state as the lowest.", "The clean slab is magnetic in r²SCAN+rVV10 (up to 1.01 μB on an atom), but not in PBEsol and RPBE. That magnetism may be an error of the functional, which its values then carry."]}, "run_times": ["r²SCAN+rVV10 relaxation of a bulk metal in the DFT code (2 atoms): 12 s on 8 vCPUs (AMD EPYC).", "r²SCAN+rVV10 relaxation of a clean slab (108 atoms): 364 s on one H100.", "PBEsol relaxation of a bulk metal in the DFT code (2 atoms): 8 s on 8 vCPUs (AMD EPYC).", "PBEsol relaxation of a clean slab, 2 runs (108 atoms): 19 to 43 s each on one H100.", "search for sites and paths on the learned potential PET-MAD-S v1.6.0 (109 atoms): 729 s on 8 vCPUs (AMD EPYC).", "PBEsol single points that steer the search in the DFT code, 12 runs (109 atoms): 20 to 34 s each on one H100.", "search for sites and paths on the learned potential PET-OMAD-S v1.0.0, corrected to the DFT points so far, 6 runs (109 atoms): 254 to 647 s each on 8 vCPUs (AMD EPYC, Intel Xeon).", "PBEsol points that settle a minimum, and its search for lower states, in the DFT code, 4 runs (109 atoms): 46 to 53 s each on one H100.", "PBEsol points that settle a saddle, and its search for lower states, in the DFT code, 7 runs (109 atoms): 52 to 96 s each on one H100.", "PBEsol single point of a clean slab, with the search for lower states, in the DFT code (108 atoms): 30 s on one H100.", "PBEsol states of a free atom in the DFT code (1 atoms): 14 s on 8 vCPUs (AMD EPYC).", "PBEsol single points for the adatom's vibrations in the DFT code, 6 runs (109 atoms): 25 to 49 s each on one H100.", "r²SCAN+rVV10 single point of a clean slab, with the search for lower states, in the DFT code (108 atoms): 200 s on one H100.", "r²SCAN+rVV10 states of a free atom in the DFT code (1 atoms): 40 s on 8 vCPUs (AMD EPYC).", "r²SCAN+rVV10 points that settle a minimum, and its search for lower states, in the DFT code, 4 runs (109 atoms): 193 to 308 s each on one H100.", "r²SCAN+rVV10 points that settle a saddle, and its search for lower states, in the DFT code, 7 runs (109 atoms): 311 to 602 s each on one H100.", "RPBE relaxation of a bulk metal in the DFT code (2 atoms): 8 s on 8 vCPUs (AMD EPYC).", "RPBE relaxation of a clean slab, 2 runs (108 atoms): 23 to 37 s each on one H100.", "RPBE single point of a clean slab, with the search for lower states, in the DFT code (108 atoms): 35 s on one H100.", "RPBE states of a free atom in the DFT code (1 atoms): 16 s on 8 vCPUs (AMD EPYC).", "RPBE points that settle a minimum, and its search for lower states, in the DFT code, 4 runs (109 atoms): 44 to 55 s each on one H100.", "RPBE points that settle a saddle, and its search for lower states, in the DFT code, 7 runs (109 atoms): 55 to 208 s each on one H100."]}